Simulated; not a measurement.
{"formula": "Cs4Cr2S5", "space_group": "P-1", "property": "relaxed structure and formation energy", "method": {"name": "r²SCAN+rVV10", "program": "dft", "known_error": "On compounds with a large volume per atom in our tests, it missed measured formation enthalpies by 0.06 eV per atom and volumes by 1.7% on average. Its competing phases and elements may have used any of our builds. Put on one zero, their energies agreed within 0.13 meV per atom in nine of ten, but about one magnetic run in fifty ended in another state."}, "notes": ["The hull is built from a list of measured and predicted phases of these elements, in the same method. Most of those were relaxed by a learned potential and then loosely by DFT, which in a few left the potential's cell as it was.", "In our tests the cohesive energies of 22 transition metals missed by 0.4 eV per atom on average, and a compound carries its elements' errors in proportion.", "A label such as Cs1 counts that element's sites, in the structure's order.", "The formation energy is relative to bcc Cs, antiferromagnetic bcc Cr and orthorhombic S₈.", "Our list of phases has no other structure of this formula, so none was compared.", "Its gap is called direct or indirect in the zone of the magnetic cell, which is twice as large as the crystal's primitive cell and folds its bands.", "Without a U, the gap in r²SCAN+rVV10 of a compound with moments on an open d shell can be several times too narrow.", "r²SCAN+rVV10 can choose the wrong magnetic order, or give one to a crystal that really has none."], "caution": "Some of these results are doubtful; see the notes after them.", "values": {"formation_energy_eV_per_atom": -1.238, "energy_above_hull_meV_per_atom": 5, "cohesive_energy_eV_per_atom": 3.6, "band_gap_eV": 0.61, "gap_is_direct": false, "least_direct_gap_eV": 0.63, "density_g_per_cm3": 3.79, "volume_Å3_per_atom": 31.66, "magnetic_order": "antiferromagnetic", "kind_of_order_is_decided_in_this_method": true, "net_moment_μB_per_formula_unit": 0.0, "dimensions_of_bonding": 3, "is_polar": false, "nearest_neighbours_Å": {"Cr–S": 2.21, "Cs–S": 3.3}, "neighbours": {"Cs1": "7 S at 3.30 to 4.10 Å, 1 Cs at 3.87 Å and 3 Cr (1 at 4.07, 1 at 4.10 and 1 at 4.19 Å) [1 more S at 4.74 Å]", "Cs2": "8 S at 3.47 to 4.06 Å, 2 Cr at 3.85 and 3.89 Å and 2 Cs at 4.02 and 4.10 Å", "Cs3": "8 S at 3.41 to 4.14 Å and 2 Cr at 4.00 and 4.03 Å [1 more S at 4.77 Å]", "Cs4": "5 S at 3.41 to 3.52 Å", "Cr1": "4 S at 2.29 to 2.32 Å and 2 Cr at 2.99 and 3.04 Å [CrS₄ tetrahedron, angles 97 to 122°]", "Cr2": "4 S at 2.21 to 2.27 Å and 1 Cr at 2.99 Å [CrS₄ tetrahedron, angles 100 to 115°]", "S1": "2 Cr at 2.24 and 2.31 Å (82° apart) and 5 Cs at 3.58 to 3.89 Å", "S2 and S5": "1 Cr at 2.21 to 2.22 Å and 6 Cs at 3.30 to 3.68 Å", "S3": "2 Cr at 2.29 and 2.30 Å (83° apart) and 4 Cs at 3.49 to 3.60 Å", "S4": "2 Cr at 2.27 and 2.32 Å (81° apart) and 6 Cs at 3.41 to 4.10 Å"}, "shortest_distances_of_other_pairs_Å": {"Cs–Cs": 3.74}, "lowest_mixture_of_other_formulas": [{"formula": "Cs3CrS3", "space_group": "Cmce", "share_of_atoms": 0.795, "formation_energy_eV_per_atom": -1.255, "structure_is_by_analogy": true}, {"formula": "CsCr3S5", "space_group": "C2/m", "share_of_atoms": 0.204, "formation_energy_eV_per_atom": -1.2, "structure_is_by_analogy": true}], "energy_above_that_mixture_meV_per_atom": 5}, "structure": {"cell": {"a": 7.544, "b": 9.02, "c": 10.707, "alpha": 76.24, "beta": 86.82, "gamma": 79.93}, "sites": [["Cs", "2i", 0.0523, 0.117, 0.2472], ["Cs", "2i", 0.2265, 0.5755, 0.3695], ["Cs", "2i", 0.4054, 0.7888, 0.9928], ["Cs", "2i", 0.4198, 0.8204, 0.5936], ["Cr", "2i", 0.0939, 0.4163, 0.901], ["Cr", "2i", 0.2658, 0.2282, 0.7176], ["S", "2i", 0.0956, 0.1623, 0.8937], ["S", "2i", 0.1524, 0.1905, 0.5433], ["S", "2i", 0.1982, 0.4607, 0.0835], ["S", "2i", 0.2707, 0.479, 0.7184], ["S", "2i", 0.4605, 0.91, 0.2645]], "relaxed_in": "r²SCAN+rVV10", "before_relaxation": {"source": "a guess, made by putting other elements into another crystal's structure, and relaxing or resizing it with learned potentials", "space_group": "P-1", "cell": {"a": 7.942, "b": 8.877, "c": 10.856, "alpha": 78.12, "beta": 84.69, "gamma": 79.6}, "sites": [["Cs", "2i", 0.0531, 0.1123, 0.2498], ["Cs", "2i", 0.1964, 0.5797, 0.37], ["Cs", "2i", 0.4097, 0.7917, 0.9892], ["Cs", "2i", 0.4239, 0.8135, 0.5967], ["Cr", "2i", 0.0853, 0.4163, 0.904], ["Cr", "2i", 0.2749, 0.2266, 0.7112], ["S", "2i", 0.1101, 0.1594, 0.8886], ["S", "2i", 0.1713, 0.1804, 0.5422], ["S", "2i", 0.1935, 0.4589, 0.0798], ["S", "2i", 0.2323, 0.4875, 0.7132], ["S", "2i", 0.457, 0.8985, 0.2705]]}}, "notes_on_the_results": {"notes": ["DFT reaches this structure both by itself and after a learned potential has taken the relaxation's first steps. No distortion of lower symmetry was looked for, except any that an order of spins or orbitals brings, so the crystal may be unstable against one.", "Through its 4 S, Cr1 shares edges with 2 Cr. Through its 4 S, Cr2 shares an edge with 1 Cr. That count leaves out Cs.", "Against the structure on which the magnetic orders were first compared, the lowest one's relaxation strains the crystal by up to 1.1% and shifts atoms by up to 0.09 Å."]}, "run_times": {"relaxation_and_ground_state": ["The learned potential PET-OMat, first guess at the structure, which DFT may not use (22 atoms): 9 s on 4 vCPUs (AMD EPYC).", "r²SCAN+rVV10 single point, 48 runs: from 10 s (22 atoms, 36 k-points, light settings) to 2.0 min (22 atoms, 96 k-points, spin-polarised) on 16 vCPUs (Intel Xeon), summing to 28 min.", "r²SCAN+rVV10 relaxation, 6 runs (spin-polarised): from 44 s (22 atoms, 18 k-points, 6 steps) to 2.1 min (22 atoms, 36 k-points, 8 steps) on 16 vCPUs (Intel Xeon), summing to 6.5 min.", "r²SCAN+rVV10 single point with band energies, 2 runs (44 atoms, 36 k-points, spin-polarised): 82 s (bands at 29 k-points) and 5.5 min (bands at 86 k-points) on 16 vCPUs (Intel Xeon).", "Together these used 11 vCPU-hours."]}}